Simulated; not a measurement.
{"material": "amorphous SiO₂/largely crystalline HfO₂ with an oxide layer of 75% P and 25% La", "family": "dipole layers between amorphous silica and largely crystalline hafnia", "design": {"dopant": "La", "codopant": "P", "share": 75}, "added_cations_1e14_per_cm2": {"La": 1.81, "P": 5.44}, "method": "Learned potentials made this structure. NEP89 quenched the two films, and PET-MAD relaxed them, and then, with every mass set to 25 u, melted the middle of the stack at 5000 K, held it at 3200 K for 4.5 ps, cooled it to 1400 K in 9 ps and then to 100 K, and relaxed it. r²SCAN at 500 eV (PAW, Γ point, dipole correction) then relaxed it for up to 12 steps, towards 0.12 eV/Å. Atoms tagged 0 stayed where the potentials put them, and those tagged 2 moved as one body. The undoped stacks' and crystalline oxides' values were calculated beforehand in the DFT code, with the same PAW files. A threshold shift is the vacuum step of a blank, which is the same stack with a layer of HfO₂, less this stack's. In trials with P alone, no chain of bonds joined the silica to the hafnia in 3 of 16 cells. The shift of such a cell is that of two separate faces with the oxide between them, and not of a bonded gate stack.", "check_against_measurements": "This method missed its check: for six elements, differences between mean shifts were 0.32 V off, where 0.25 was allowed and predicting no change gives 0.44. That supports a large change's direction, and not its size. The other quantities are unchecked. No measured shift was compared for P.", "limits": "There is no silicon channel, gate metal or fixed charge, and the layer was put at the interface by hand. The potentials have no explicit long-range electrostatics. PET-MAD's energies favour large dipoles more than r²SCAN's do, so it probably exaggerates differences between layers. The slab's free faces can set its gap. The melt's height is fixed by an assumed volume for each oxide, which the added thickness mostly repeats.", "note": "This is one small glass. Its step scatters from glass to glass by 0.6 to 1.2 V, depending on the layer, so only the mean of many is a prediction. A state's shares are as the DFT code divides it among the atoms, and another division would give other shares.", "zero_of_the_shifts": "The blank only adds HfO₂ to HfO₂, which should shift nothing, yet its vacuum step lies 0.26 ± 0.05 V from that of the stack with no layer, for an unknown cause. So the zero of these shifts is unsure by about that much, and those from the blank were mostly more negative than the measured ones.", "threshold_shift_of_all_cells_V": {"mean": -0.51, "standard_error": 0.103, "cells": 127, "mean_from_the_stack_with_no_layer": -0.246}, "r2SCAN": {"vacuum_step_hafnia_less_silica_eV": -0.536, "slab_gap_eV": 4.499, "highest_filled_state_shares": {"O": 0.95, "Si": 0.0, "Hf": 0.05, "P": 0.0, "La": 0.0}, "lowest_empty_state_shares": {"O": 0.38, "Si": 0.0, "Hf": 0.61, "P": 0.0, "La": 0.0}, "threshold_shift_V": -1.104, "largest_force_left_eV_per_angstrom": 0.212, "dopants": {"La": {"effective_coordination_number": 5.36, "oxygen_bond_angstrom": 2.449, "share_of_its_oxygens_on_Si": 0.15, "share_of_its_oxygens_on_Hf": 0.46}, "P": {"effective_coordination_number": 3.94, "oxygen_bond_angstrom": 1.537, "share_of_its_oxygens_on_Si": 0.33, "share_of_its_oxygens_on_Hf": 0.46}}, "Si_O_Si_bridges": 42, "oxygens_on_one_Si": 12, "O_O_bonds": 0}, "HSE06_on_that_structure": {"vacuum_step_hafnia_less_silica_eV": -0.65, "slab_gap_eV": 5.596}, "structure_from_the_learned_potentials": {"cell_angstrom": [10.5, 10.5, 30.0], "elements": "O O Si O Si O Si O O O O Si O Si O O Si O O O O O O Si O O O O Si O O O Si Si Si O O Si O O Si O Si O O Si Si O O Si O Si Si O Si Si O O O O O O O O O O O Si O O Si Si O O Hf Hf O O O Hf Hf O O O O Hf Hf O Hf O Hf Hf O O O O O O O Hf Hf O O O O O O O O O Hf Hf O O O Hf Hf O O Hf O Hf O O O O Hf O Hf Hf O Hf Hf O O O O O Hf O Hf O O O P O P O O O O P O P P O O O O O O La O O P O O O La O", "tags": "00001100111011010101000000110000100001011011001110101111010001100100101011122122111212212221211121221111211112211212122221222111222112221212122111111111111111111111111111", "positions_angstrom": [[2.664, 7.051, 7.519], [5.564, 3.476, 7.99], [6.219, 0.589, 7.02], [2.446, 10.055, 8.93], [4.88, 2.031, 11.311], [5.837, 1.121, 10.374], [6.163, 3.412, 6.49], [1.375, 8.033, 5.486], [1.62, 5.544, 10.732], [6.857, 6.496, 10.239], [2.554, 7.321, 12.452], [8.824, 4.387, 7.308], [7.946, 3.533, 13.017], [8.977, 2.926, 11.899], [7.292, 1.156, 8.132], [7.91, 8.411, 14.291], [5.41, 6.345, 5.996], [3.779, 6.958, 9.97], [6.736, 7.254, 5.687], [10.436, 9.95, 10.074], [0.376, 8.959, 7.738], [8.032, 5.595, 7.988], [9.531, 3.603, 8.548], [0.558, 3.048, 8.57], [3.46, 4.846, 8.569], [6.916, 9.828, 6.286], [8.286, 2.035, 10.721], [7.868, 9.992, 10.176], [0.179, 8.973, 6.139], [4.008, 6.889, 5.302], [3.392, 2.081, 8.59], [5.607, 4.732, 5.672], [0.95, 4.189, 11.18], [7.649, 8.38, 6.478], [3.836, 6.4, 8.446], [9.908, 4.815, 6.167], [5.872, 1.86, 6.023], [9.159, 9.089, 10.561], [5.21, 6.528, 7.595], [1.44, 7.963, 10.064], [0.692, 2.987, 13.75], [7.77, 8.082, 8.088], [6.727, 6.498, 11.87], [9.811, 4.206, 11.34], [9.162, 8.438, 5.84], [3.307, 0.58, 7.968], [7.956, 6.842, 9.082], [2.708, 4.219, 15.411], [1.564, 3.733, 12.617], [0.934, 4.253, 6.062], [5.787, 2.581, 12.55], [4.21, 3.451, 8.854], [7.356, 0.981, 9.799], [5.864, 7.557, 12.633], [1.088, 9.227, 9.162], [3.962, 0.548, 13.577], [0.987, 2.714, 5.44], [4.454, 3.338, 10.468], [1.383, 4.032, 7.591], [1.86, 5.415, 5.428], [4.829, 0.07, 7.716], [1.173, 3.032, 10.053], [9.143, 7.55, 9.994], [2.594, 0.757, 6.513], [7.766, 3.491, 6.508], [10.008, 2.195, 12.956], [0.278, 0.039, 5.633], [2.464, 6.873, 5.899], [4.313, 1.601, 14.688], [0.528, 1.597, 7.822], [2.404, 6.98, 10.904], [1.073, 1.298, 6.292], [4.661, 6.972, 15.128], [4.373, 1.212, 18.445], [1.664, 7.258, 18.386], [2.543, 8.637, 24.277], [1.072, 8.64, 22.884], [10.036, 1.086, 18.57], [9.043, 8.648, 22.676], [2.545, 1.635, 24.276], [9.412, 8.653, 20.622], [10.255, 10.433, 21.101], [2.451, 0.574, 16.549], [1.397, 10.388, 24.698], [0.264, 0.04, 15.466], [2.544, 5.133, 24.274], [10.46, 3.386, 23.161], [1.213, 8.482, 16.742], [7.797, 5.139, 24.261], [3.842, 6.886, 24.647], [5.207, 6.888, 23.171], [3.905, 1.658, 20.413], [3.841, 10.386, 24.652], [5.334, 8.976, 18.954], [9.164, 8.944, 12.204], [2.96, 6.747, 19.905], [9.044, 1.638, 22.679], [8.168, 7.216, 19.71], [1.076, 5.136, 22.878], [5.205, 10.387, 23.174], [4.306, 5.15, 20.447], [4.569, 5.28, 17.08], [4.66, 10.403, 21.066], [0.556, 5.426, 19.149], [3.789, 8.641, 22.691], [6.66, 3.135, 17.585], [10.356, 6.932, 21.136], [4.832, 3.293, 21.123], [8.019, 9.971, 19.817], [6.319, 8.639, 22.878], [5.208, 3.386, 23.171], [1.217, 3.336, 19.227], [10.174, 3.385, 20.714], [6.321, 1.636, 22.884], [6.03, 4.747, 19.434], [10.462, 6.888, 23.16], [4.031, 8.512, 20.505], [9.094, 6.891, 24.629], [6.651, 10.385, 24.696], [7.796, 8.639, 24.263], [9.047, 5.14, 22.676], [5.869, 8.533, 14.461], [1.397, 3.388, 24.698], [9.092, 10.39, 24.639], [3.793, 1.634, 22.69], [8.383, 4.563, 18.771], [3.994, 9.928, 17.627], [1.209, 5.857, 16.531], [7.799, 1.636, 24.267], [10.459, 10.39, 23.164], [3.841, 3.383, 24.647], [7.186, 8.408, 18.445], [9.006, 1.292, 20.238], [6.321, 5.139, 22.877], [6.652, 3.391, 24.692], [1.399, 6.885, 24.692], [5.186, 6.932, 21.07], [9.092, 3.389, 24.632], [10.302, 9.838, 17.438], [3.793, 5.134, 22.691], [9.448, 5.34, 20.307], [1.075, 1.639, 22.882], [6.653, 6.889, 24.691], [0.125, 8.496, 18.99], [4.78, 6.697, 16.679], [3.036, 4.043, 19.332], [7.077, 3.74, 18.9], [6.196, 7.185, 17.08], [8.264, 6.616, 12.542], [8.503, 9.181, 17.191], [1.108, 3.375, 17.194], [6.432, 3.825, 13.189], [3.712, 1.204, 12.076], [1.678, 0.53, 15.241], [8.916, 7.837, 13.287], [3.607, 7.564, 17.241], [2.716, 9.157, 19.069], [10.213, 7.432, 13.911], [5.015, 9.879, 13.36], [7.418, 2.6, 19.921], [1.996, 1.756, 20.123], [4.619, 3.001, 16.43], [6.04, 4.045, 14.59], [0.275, 4.072, 14.93], [1.37, 4.394, 16.075], [6.152, 4.994, 12.212], [5.227, 9.571, 16.108], [1.592, 1.907, 14.547], [1.966, 7.448, 14.644], [2.511, 10.201, 14.169]]}, "structure_after_r2SCAN": {"cell_angstrom": [10.5, 10.5, 30.0], "elements": "O O Si O Si O Si O O O O Si O Si O O Si O O O O O O Si O O O O Si O O O Si Si Si O O Si O O Si O Si O O Si Si O O Si O Si Si O Si Si O O O O O O O O O O O Si O O Si Si O O Hf Hf O O O Hf Hf O O O O Hf Hf O Hf O Hf Hf O O O O O O O Hf Hf O O O O O O O O O Hf Hf O O O Hf Hf O O Hf O Hf O O O O Hf O Hf Hf O Hf Hf O O O O O Hf O Hf O O O P O P O O O O P O P P O O O O O O La O O P O O O La O", "tags": "00001100111011010101000000110000100001011011001110101111010001100100101011122122111212212221211121221111211112211212122221222111222112221212122111111111111111111111111111", "positions_angstrom": [[2.664, 7.051, 7.519], [5.564, 3.476, 7.99], [6.219, 0.589, 7.02], [2.446, 10.055, 8.93], [4.882, 1.999, 11.265], [5.816, 1.089, 10.309], [6.163, 3.412, 6.49], [1.375, 8.033, 5.486], [1.618, 5.546, 10.696], [6.864, 6.386, 10.168], [2.597, 7.337, 12.379], [8.824, 4.387, 7.308], [7.963, 3.522, 12.954], [8.96, 2.922, 11.813], [7.292, 1.156, 8.132], [7.867, 8.303, 14.188], [5.41, 6.345, 5.996], [3.793, 6.971, 9.95], [6.736, 7.254, 5.687], [10.438, 9.943, 10.076], [0.376, 8.959, 7.738], [8.032, 5.595, 7.988], [9.531, 3.603, 8.548], [0.558, 3.048, 8.57], [3.46, 4.846, 8.569], [6.916, 9.828, 6.286], [8.256, 2.05, 10.642], [7.872, 9.979, 10.186], [0.179, 8.973, 6.139], [4.008, 6.889, 5.302], [3.392, 2.081, 8.59], [5.607, 4.732, 5.672], [0.938, 4.194, 11.141], [7.649, 8.38, 6.478], [3.836, 6.4, 8.446], [9.908, 4.815, 6.167], [5.872, 1.86, 6.023], [9.162, 9.073, 10.561], [5.21, 6.528, 7.595], [1.429, 7.942, 10.017], [0.643, 2.901, 13.63], [7.77, 8.082, 8.088], [6.728, 6.402, 11.788], [9.799, 4.209, 11.271], [9.162, 8.438, 5.84], [3.307, 0.58, 7.968], [7.965, 6.832, 9.067], [2.575, 4.59, 15.131], [1.536, 3.722, 12.568], [0.934, 4.253, 6.062], [5.84, 2.502, 12.48], [4.21, 3.451, 8.854], [7.343, 0.958, 9.785], [5.831, 7.522, 12.406], [1.086, 9.234, 9.16], [4.009, 0.468, 13.465], [0.987, 2.714, 5.44], [4.47, 3.335, 10.456], [1.383, 4.032, 7.591], [1.86, 5.415, 5.428], [4.829, 0.07, 7.716], [1.188, 3.023, 10.037], [9.142, 7.539, 9.974], [2.594, 0.757, 6.513], [7.766, 3.491, 6.508], [9.993, 2.118, 12.796], [0.278, 0.039, 5.633], [2.464, 6.873, 5.899], [4.277, 1.54, 14.586], [0.528, 1.597, 7.822], [2.407, 6.978, 10.853], [1.073, 1.298, 6.292], [4.612, 6.691, 14.741], [4.362, 0.689, 18.123], [1.736, 6.919, 18.18], [2.63, 8.055, 23.895], [1.159, 8.058, 22.502], [10.304, 0.88, 18.327], [9.13, 8.066, 22.294], [2.631, 1.053, 23.895], [9.334, 8.123, 20.202], [10.311, 9.845, 20.717], [2.354, 0.505, 16.381], [1.484, 9.806, 24.316], [0.293, -0.195, 15.188], [2.63, 4.551, 23.893], [10.547, 2.804, 22.78], [1.597, 8.458, 16.598], [7.884, 4.556, 23.879], [3.928, 6.304, 24.265], [5.293, 6.305, 22.789], [4.024, 1.113, 20.082], [3.927, 9.804, 24.27], [5.272, 8.545, 18.514], [9.204, 8.869, 12.185], [3.03, 6.181, 19.533], [9.13, 1.055, 22.297], [7.999, 7.022, 19.156], [1.162, 4.554, 22.496], [5.291, 9.805, 22.792], [4.369, 4.576, 20.039], [4.896, 5.047, 16.783], [4.837, 9.845, 20.713], [0.731, 4.662, 19.026], [3.876, 8.059, 22.309], [6.778, 2.588, 17.308], [10.268, 6.386, 20.71], [4.953, 2.75, 20.751], [8.068, 9.688, 19.438], [6.406, 8.056, 22.496], [5.294, 2.804, 22.789], [1.312, 2.669, 18.846], [10.303, 2.729, 20.48], [6.408, 1.053, 22.503], [6.122, 4.239, 19.072], [10.549, 6.305, 22.778], [4.184, 7.975, 20.151], [9.181, 6.308, 24.247], [6.738, 9.803, 24.314], [7.883, 8.056, 23.881], [9.134, 4.557, 22.294], [5.824, 8.371, 14.242], [1.483, 2.805, 24.316], [9.179, 9.808, 24.258], [3.88, 1.052, 22.309], [8.49, 4.137, 18.436], [3.699, 9.483, 17.297], [0.916, 5.704, 16.532], [7.885, 1.054, 23.885], [10.545, 9.808, 22.782], [3.928, 2.801, 24.265], [7.192, 8.322, 17.991], [9.142, 0.85, 20.032], [6.408, 4.556, 22.495], [6.739, 2.809, 24.31], [1.486, 6.302, 24.31], [5.262, 6.34, 20.695], [9.178, 2.807, 24.25], [10.431, 9.631, 17.189], [3.88, 4.551, 22.309], [9.592, 4.624, 20.045], [1.162, 1.056, 22.5], [6.74, 6.307, 24.309], [0.089, 8.063, 18.583], [4.871, 6.439, 16.27], [3.24, 3.358, 18.834], [7.208, 3.266, 18.579], [6.245, 7.158, 16.447], [8.255, 6.535, 12.456], [8.636, 9.086, 16.822], [1.348, 3.148, 16.829], [6.44, 3.749, 13.158], [3.702, 1.174, 11.992], [1.671, 0.411, 15.022], [8.917, 7.735, 13.236], [3.627, 7.137, 16.922], [2.685, 8.65, 18.969], [10.194, 7.293, 13.87], [5.145, 9.888, 13.195], [7.601, 2.21, 19.663], [2.113, 1.224, 19.911], [4.567, 2.745, 16.433], [6.044, 3.912, 14.556], [0.163, 3.955, 14.811], [1.286, 4.349, 15.891], [6.125, 4.935, 12.202], [4.847, 9.321, 15.744], [1.551, 1.815, 14.388], [2.052, 7.136, 14.534], [2.558, 10.14, 13.977]]}, "run_times": ["melt and quench of 2 cells with the learned potential PET-MAD, 64 runs (170 atoms): 2,454 to 5,757 s each on 4 vCPUs (AMD EPYC, Intel Xeon).", "r²SCAN relaxation, 128 runs (170 atoms): 108 to 1,222 s each on 16 vCPUs (AMD EPYC, Intel Xeon).", "HSE06 single point, 4 runs (170 atoms): 408 to 921 s each on 16 vCPUs (AMD EPYC, Intel Xeon)."]}